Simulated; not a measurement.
{"formula": "KSi2P3", "space_group": "C2/c", "property": "point defect", "of": {"defect": "As on Si's site", "site": ["Si", "8f", 0.2191, 0.4376, 0.6265]}, "method": {"name": "r²SCAN supercell at one k-point, searched from several starting structures in PBEsol, corrected for its size, and set against HSE06's band edges", "program": "VASP 6.6.1, with our DFT code for the band edges and the permittivity, and pydefect 0.10.1 for the correction", "known_error": "Twenty donors' levels were 0.15 eV from measured ones on average, but the seven deeper than 0.1 eV were 0.4 off and the worst 1.4; formation energies were 0.5 eV off for Schottky and Frenkel pairs, nearly all in halides, and a like calculation of neutral oxygen vacancies was 0.8 eV off."}, "notes": ["Only the nearest neighbours are listed, so longer bonds may be left out.", "The remaining notes are on the crystal's structure and ground state.", "The gap in r²SCAN is typically 20 to 30% too narrow, by our tests."], "caution": "Some of these results are doubtful; see the notes after them.", "values": {"host_band_gap_eV": 1.68, "stable_charges": [1, 0], "transition_levels": [{"charges": "+1/0", "above_valence_band_eV": 1.39, "below_conduction_band_eV": 0.29}], "formation_energy_with_fermi_level_at_valence_band_top_eV": {"+1": 0.02, "0": 1.41, "-1": 3.22}, "formation_energy_with_fermi_level_in_mid_gap_eV": 0.86, "growth_for_these_energies": {"favours_the_defect": "most", "chemical_potentials_from_elements_at_0_K_eV": {"As": -0.01, "Si": -0.44}, "in_equilibrium_with": ["solid KAs₁₅ (structure by analogy)", "solid K₃As₁₁ from the Materials Project", "solid K₃P₁₁ from the Materials Project"]}, "unpaired_electrons": {"+1": 0, "0": 1}, "capture_of_a_carrier": {"charge_before": 0, "captures": "hole", "zero_phonon_line_eV": 1.39, "relaxation_energy_eV": 0.16, "mean_phonon_energy_meV": 40, "huang_rhys_factor": 3.9, "classical_barrier_to_nonradiative_capture_eV": 2.41, "emission_peak_if_radiative_eV": 1.23, "emission_width_at_300_K_eV": 0.23}}, "structure": {"cell": {"a": 10.17, "b": 10.169, "c": 21.15, "beta": 96.91}, "sites": [["K", "8f", 0.0791, 0.1877, 0.0678], ["K", "8f", 0.1703, 0.4371, 0.432], ["Si", "4e", 0, 0.0605, 0.25], ["Si", "4e", 0, 0.5643, 0.25], ["Si", "8f", 0.0311, 0.1876, 0.874], ["Si", "8f", 0.2191, 0.4376, 0.6265], ["Si", "8f", 0.2481, 0.1876, 0.75], ["P", "8f", 0.0786, 0.3129, 0.5637], ["P", "8f", 0.1019, 0.4306, 0.185], ["P", "8f", 0.1155, 0.0554, 0.6838], ["P", "8f", 0.1345, 0.1942, 0.3151], ["P", "8f", 0.1487, 0.3197, 0.8162], ["P", "8f", 0.1719, 0.0624, 0.9364]], "relaxed_in": "r²SCAN", "starting_structure": "a measured one from the Crystallography Open Database"}, "ground_state": {"method": "r²SCAN", "program": "our DFT code", "energy_above_hull_meV_per_atom": 0, "magnetic_order": "none"}, "notes_on_the_results": {"notes": ["Charges from +1 to −1 were calculated, in a supercell of 96 atoms whose images lie 10.2 Å apart. There, at one mean-value k-point, away from Γ, VASP relaxed twelve defect structures with PBEsol, and then, with r²SCAN, the best at each charge that the defect held. A relaxation stops, often at its first step in the second functional, once it is predicted to gain under 4 meV more in the first or 8 meV in the second, and that gain is counted. One that runs out of steps may have up to 50 meV left. The size correction (after Kumagai and Oba) uses a static permittivity of 8.9 to 11.3 by axis. Of three sites it is on the one that is lowest at a charge of +1, by 0.11 and 0.13 eV in PBEsol. Its other charges were started only there, and on another site its levels may differ. Of the five sites that Si has, only three were calculated.", "Aligned by the mean electrostatic potential, HSE06's valence-band top lies 0.31 eV below r²SCAN's, and its conduction-band bottom 0.13 eV above r²SCAN's, whose gap is 1.24 eV with the supercell's settings. Unless it is said below, a deep level stays put while those edges move, so its depth changes by that edge's shift.", "No negative state was found to be stable in the gap (though the crossing (0/−1) lies only 0.12 eV inside the conduction band).", "At a charge of +1, it has 4 P at 2.28 to 2.34 Å, where Si had 4 P at 2.23 to 2.26 Å. At a charge of 0, with one unpaired electron and 55% of the atoms' spin on one As, four P and one Si, it has 4 P at 2.30 to 2.36 Å, where Si had 4 P at 2.23 to 2.26 Å.", "At a charge of 0 the defect can capture a hole from the valence-band top, which frees 1.39 eV. The atoms then move, by 1.5 amu^½ Å in mass-weighted distance, and give 0.16 eV to phonons, so the emission peaks at 1.23 eV. Of that relaxation, 0.05 eV is the correction for the cell's size, mostly for the ions' polarisation beyond it. The motion and its forces are only those within the cell. By the forces that set off that motion, the phonons' mean energy is 40 meV, and so the Huang–Rhys factor is 3.9. That makes the band 0.19 eV wide at half its height in the cold, and 0.23 eV at 300 K. The two states' parabolas cross 2.4 eV up, which is the classical barrier to capture without light. Any error in HSE06's gap passes into these energies. Stiff modes rule the phonons' mean energy, so the Huang–Rhys factor is a lower bound. In our tests in GaN, this method's emission peaks were 0.15 to 0.9 eV too low.", "These further numbers aren't settled. At a charge of 0 the search for a trapped electron found one that is bound by 0.41 eV, but only 17% of it lies on its leading atom. The distortion that traps the electron costs 0.18 eV, so that its light would peak at 1.09 eV."]}, "run_times": {"this_property": ["Our DFT code, r²SCAN single point (48 atoms, 15 k-points): 9 s on 16 vCPUs (AMD EPYC).", "Our DFT code, HSE06 single point with band energies (48 atoms, 9 k-points, bands at 1 k-point): 3.2 min on 32 vCPUs (Intel Xeon).", "Our DFT code, r²SCAN single point with band energies (48 atoms, 18 k-points, bands at 4 k-points): 28 s on 4 vCPUs (Intel Xeon 6975P-C).", "Our DFT code, r²SCAN DFPT Γ-point phonons, permittivity and Born charges with their ground state (48 atoms, 24 k-points, further k-points of its own for the field's response): 5.1 min on 16 vCPUs (AMD EPYC).", "pydefect, finite-size charge corrections, 21 runs: 2 to 6 s each on 4 vCPUs (AMD EPYC), summing to 55 s.", "Its runs, timed or not, include those on the perfect crystal, and any on an element, but not those behind its hull of competing phases."]}}